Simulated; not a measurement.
{"series": "On GaF₃(01-12) at its fivefold site, one Ga atom takes one acnac after another", "what_changes": "their number", "about": "These values are gathered from the members' own records, and the series may have further members that aren't given here. A pair of members is compared in the methods that have both. The methods disagree on it if two put it in opposite orders, each by more than any stated margin, and it's otherwise too close to tell if one is within that margin. Signs are counted likewise. A percentage is null where the mean size is within the margin. Agreement between methods doesn't show that they're right.", "quantities": [{"quantity": "the energy to take up the last ligand from its acid, in eV", "methods_and_checks": ["A model of a step in thermal atomic layer etching. Materials and reagents are varied systematically, so this pair needn't be a known or workable etch. Each value is the energy of its equation's right side less the left, so a large positive one is a very unfavourable step. What isn't in square brackets is a gas. Each gas is the one written molecule, though some would condense or form dimers, as those of Al and Ga do strongly. Plane-wave PAW DFT, with no zero-point terms. Learned potentials proposed the structures, r²SCAN+rVV10 converged them, and any other method is a single point on those. RPBE has no dispersion term, so can put a state that dispersion binds, as it does a large adsorbed molecule, far too high. This sort missed our check against the temperatures at which chlorosilanes and TiCl₄ begin to etch fluoride powders, which tests only an order. Over 17 cases, the energy of an atom's whole removal from one flat face in r²SCAN+rVV10 put 28 of 38 like pairs (74%) in the measured order, where the mark was 75% and chance gives 50%. Those cases rest on seven slabs, and no other ligand or sort of surface was tested. With two or more ligands on the atom, one search alone can miss a far lower form. "], "members": [{"member": "1", "note": "[surface] + Hacnac → [Ga with 1 acnac] + HF. With 1 acnac, 1 of the surface's own F has gone to a new site, and that state's energy includes this, on which the methods can differ much. acnac is 4-iminopent-2-en-2-olate.", "r²SCAN+rVV10": -1.43, "HSE06-D3(BJ)": -1.3, "rev-vdW-DF2": -1.22, "RPBE": -0.04}, {"member": "2", "note": "[Ga with 1 acnac] + Hacnac → [Ga with 2 acnac] + HF. With 1 acnac, 1 of the surface's own F has gone to a new site, and that state's energy includes this, on which the methods can differ much. acnac is 4-iminopent-2-en-2-olate. By a learned potential, the surface with 2 acnac on its Ga atom and 2 F fewer is metastable by about 1.2 eV.", "r²SCAN+rVV10": 0.02, "HSE06-D3(BJ)": 0.14, "rev-vdW-DF2": 0.16, "ωB97M-V": -0.11}, {"member": "3", "note": "[Ga with 2 acnac] + Hacnac → [Ga with 3 acnac] + HF. On the surface GaC₁₅H₂₄N₃O₃ is held as a cation, with a Bader charge of +0.6. With 3 acnac, the Ga atom has moved 5.6 Å from its site, and is already partly removed. acnac is 4-iminopent-2-en-2-olate. By a learned potential, the surface with 2 acnac on its Ga atom and 2 F fewer is metastable by about 1.2 eV. Its own record lists a doubt.", "r²SCAN+rVV10": 0.16, "HSE06-D3(BJ)": -0.03, "rev-vdW-DF2": -0.02, "RPBE": 0.54, "ωB97M-V": 0.08}]}, {"quantity": "the energy for the atom to leave with its ligands, in eV", "methods_and_checks": ["A model of a step in thermal atomic layer etching. Materials and reagents are varied systematically, so this pair needn't be a known or workable etch. Each value is the energy of its equation's right side less the left, so a large positive one is a very unfavourable step. What isn't in square brackets is a gas. Each gas is the one written molecule, though some would condense or form dimers, as those of Al and Ga do strongly. Plane-wave PAW DFT, with no zero-point terms. Learned potentials proposed the structures, r²SCAN+rVV10 converged them, and any other method is a single point on those. RPBE has no dispersion term, so can put a state that dispersion binds, as it does a large adsorbed molecule, far too high. This sort missed our check against the temperatures at which chlorosilanes and TiCl₄ begin to etch fluoride powders, which tests only an order. Over 17 cases, the energy of an atom's whole removal from one flat face in r²SCAN+rVV10 put 28 of 38 like pairs (74%) in the measured order, where the mark was 75% and chance gives 50%. Those cases rest on seven slabs, and no other ligand or sort of surface was tested. With two or more ligands on the atom, one search alone can miss a far lower form. "], "members": [{"member": "1", "note": "[Ga with 1 acnac] → [vacancy] + GaF₂(acnac). With 1 acnac, 1 of the surface's own F has gone to a new site, and that state's energy includes this, on which the methods can differ much. In r²SCAN+rVV10 the vacancy can heal by 1.1 eV.", "r²SCAN+rVV10": 5.02, "HSE06-D3(BJ)": 4.38, "rev-vdW-DF2": 3.96, "ωB97M-V": 4.86}, {"member": "2", "note": "[Ga with 2 acnac] → [vacancy] + GaF(acnac)₂. By a learned potential, the surface with 2 acnac on its Ga atom and 2 F fewer is metastable by about 1.2 eV. In r²SCAN+rVV10 the vacancy can heal by 1.1 eV.", "r²SCAN+rVV10": 4.94, "HSE06-D3(BJ)": 4.21, "rev-vdW-DF2": 3.82, "RPBE": 0.33, "ωB97M-V": 4.91}, {"member": "3", "note": "[Ga with 3 acnac] → [vacancy] + Ga(acnac)₃. On the surface GaC₁₅H₂₄N₃O₃ is held as a cation, with a Bader charge of +0.6. With 3 acnac, the Ga atom has moved 5.6 Å from its site, and is already partly removed. In r²SCAN+rVV10 the vacancy can heal by 1.1 eV. Its own record lists a doubt.", "r²SCAN+rVV10": 5.19, "HSE06-D3(BJ)": 4.67, "rev-vdW-DF2": 4.3, "RPBE": 0.63, "ωB97M-V": 5.19}]}, {"quantity": "the energy of the whole removal from this site, in eV", "methods_and_checks": ["A model of a step in thermal atomic layer etching. Materials and reagents are varied systematically, so this pair needn't be a known or workable etch. Each value is the energy of its equation's right side less the left, so a large positive one is a very unfavourable step. What isn't in square brackets is a gas. Each gas is the one written molecule, though some would condense or form dimers, as those of Al and Ga do strongly. Plane-wave PAW DFT, with no zero-point terms. Learned potentials proposed the structures, r²SCAN+rVV10 converged them, and any other method is a single point on those. RPBE has no dispersion term, so can put a state that dispersion binds, as it does a large adsorbed molecule, far too high. This sort missed our check against the temperatures at which chlorosilanes and TiCl₄ begin to etch fluoride powders, which tests only an order. Over 17 cases, the energy of an atom's whole removal from one flat face in r²SCAN+rVV10 put 28 of 38 like pairs (74%) in the measured order, where the mark was 75% and chance gives 50%. Those cases rest on seven slabs, and no other ligand or sort of surface was tested. With two or more ligands on the atom, one search alone can miss a far lower form. "], "members": [{"member": "1", "note": "[surface] + Hacnac → [vacancy] + GaF₂(acnac) + HF. In r²SCAN+rVV10 the vacancy can heal by 1.1 eV.", "r²SCAN+rVV10": 3.6, "HSE06-D3(BJ)": 3.08, "rev-vdW-DF2": 2.74, "RPBE": 1.49, "ωB97M-V": 3.39}, {"member": "2", "note": "[surface] + 2 Hacnac → [vacancy] + GaF(acnac)₂ + 2 HF. In r²SCAN+rVV10 the vacancy can heal by 1.1 eV.", "r²SCAN+rVV10": 3.54, "HSE06-D3(BJ)": 3.05, "rev-vdW-DF2": 2.77, "RPBE": 1.77, "ωB97M-V": 3.33}, {"member": "3", "note": "[surface] + 3 Hacnac → [vacancy] + Ga(acnac)₃ + 3 HF. In r²SCAN+rVV10 the vacancy can heal by 1.1 eV. Its own record lists a doubt.", "r²SCAN+rVV10": 3.95, "HSE06-D3(BJ)": 3.48, "rev-vdW-DF2": 3.22, "RPBE": 2.61, "ωB97M-V": 3.69}], "agreement": {"margin": 0.03, "all methods but RPBE": {"on_each_member's_sign": {"agree": 3, "disagree": 0}, "on_each_pair's_order": {"agree": 2, "disagree": 0, "too_close_to_tell": 1}}, "all methods": {"on_each_member's_sign": {"agree": 3, "disagree": 0}, "on_each_pair's_order": {"agree": 2, "disagree": 1}}, "HSE06-D3(BJ) against r²SCAN+rVV10": {"on_each_member's_sign": {"agree": 3, "disagree": 0}, "on_each_pair's_order": {"agree": 2, "disagree": 0, "too_close_to_tell": 1}, "mean_difference": -0.493, "mean_absolute_difference_as_percent_of_the_mean_size": 13.3, "mean_absolute_difference_in_changes_between_members_as_percent_of_their_mean_size": 12.2}, "rev-vdW-DF2 against r²SCAN+rVV10": {"on_each_member's_sign": {"agree": 3, "disagree": 0}, "on_each_pair's_order": {"agree": 2, "disagree": 0, "too_close_to_tell": 1}, "mean_difference": -0.787, "mean_absolute_difference_as_percent_of_the_mean_size": 21.3, "mean_absolute_difference_in_changes_between_members_as_percent_of_their_mean_size": 31.7}, "ωB97M-V against r²SCAN+rVV10": {"on_each_member's_sign": {"agree": 3, "disagree": 0}, "on_each_pair's_order": {"agree": 3, "disagree": 0}, "mean_difference": -0.227, "mean_absolute_difference_as_percent_of_the_mean_size": 6.1, "mean_absolute_difference_in_changes_between_members_as_percent_of_their_mean_size": 12.2}, "RPBE against r²SCAN+rVV10": {"on_each_member's_sign": {"agree": 3, "disagree": 0}, "on_each_pair's_order": {"agree": 2, "disagree": 1}, "mean_difference": -1.74, "mean_absolute_difference_as_percent_of_the_mean_size": 47.1, "mean_absolute_difference_in_changes_between_members_as_percent_of_their_mean_size": 187.8}}}, {"quantity": "the energy of the whole removal from the bulk crystal, in eV", "methods_and_checks": ["A model of a step in thermal atomic layer etching. Materials and reagents are varied systematically, so this pair needn't be a known or workable etch. Each value is the energy of its equation's right side less the left, so a large positive one is a very unfavourable step. What isn't in square brackets is a gas. Each gas is the one written molecule, though some would condense or form dimers, as those of Al and Ga do strongly. Plane-wave PAW DFT, with no zero-point terms. Learned potentials proposed the structures, r²SCAN+rVV10 converged them, and any other method is a single point on those. RPBE has no dispersion term, so can put a state that dispersion binds, as it does a large adsorbed molecule, far too high. This sort missed our check against the temperatures at which chlorosilanes and TiCl₄ begin to etch fluoride powders, which tests only an order. Over 17 cases, the energy of an atom's whole removal from one flat face in r²SCAN+rVV10 put 28 of 38 like pairs (74%) in the measured order, where the mark was 75% and chance gives 50%. Those cases rest on seven slabs, and no other ligand or sort of surface was tested. With two or more ligands on the atom, one search alone can miss a far lower form. "], "members": [{"member": "1", "note": "[Ga's share of the crystal] + Hacnac → GaF₂(acnac) + HF.", "r²SCAN+rVV10": 1.77, "HSE06-D3(BJ)": 1.38, "rev-vdW-DF2": 1.22, "RPBE": 0.35, "ωB97M-V": 1.59}, {"member": "2", "note": "[Ga's share of the crystal] + 2 Hacnac → GaF(acnac)₂ + 2 HF.", "r²SCAN+rVV10": 1.71, "HSE06-D3(BJ)": 1.35, "rev-vdW-DF2": 1.25, "RPBE": 0.63}, {"member": "3", "note": "[Ga's share of the crystal] + 3 Hacnac → Ga(acnac)₃ + 3 HF. Its own record lists a doubt.", "r²SCAN+rVV10": 2.12, "HSE06-D3(BJ)": 1.78, "rev-vdW-DF2": 1.7, "RPBE": 1.46, "ωB97M-V": 1.89}]}]}